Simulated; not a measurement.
{"title": "The resistivity that dilute Sn adds to Nb", "method": "Plane-wave PAW DFT in our DFT code, at 570 eV with a Fermi–Dirac smearing of 0.1 eV. In a small cell of 64 sites, r²SCAN relaxed each defect from one or more shaken starts with no symmetry, and the lowest end was searched for lower electronic and magnetic states in each functional but LAK, which is run without spin, and only where r²SCAN finds no moment. A moment that gains under 0.01 eV is dropped. That form, and up to two within 0.2 eV of it, were then relaxed with their symmetry held in a large cell of 216 sites at the crystal's own lattice, which chose between them. The resistivity is that of a lone defect in the infinite metal, to all orders in the large cell's self-consistent potential (on 4×4×4 k-points), and is averaged over its equivalent sites and orientations. One at.% is one defect for each 100 of the crystal's atoms. PBEsol, RPBE and LAK take the same structure, scaled to their own volume of the crystal. It's the cold, dilute limit, with no phonons, clusters or Kondo effect, and with no spin–orbit coupling unless that is named.", "our tests": "In our r²SCAN tests on about ten symmetric defects in six good metals, a denser mesh or a smearing of 0.04 eV changed the resistivity by at most 2%, and a cell of half the size by at most 4% (or 5% for one very weak scatterer). On 28 impurities' places, about twice as many fresh starts of the same kinds found nothing lower by more than about 0.01 eV, but other kinds of start often did. The functionals' spread is no bound on the error. Where H, B, C, N, O, F, P, S, Cl or Ar stands for a host atom, it was also searched from farther off that site. That found a lower form or pair at about one site in five, as their records say. Other guests had that search only in a few roomy hosts. About 600 of the searched sites also had a wider search in VASP, which led to a still lower form or pair at about 4% of them, so some of the rest probably have one too.", "lab check": "This method passed its lab check on elemental metals. The main method differed from the measured residual resistivities of 67 solutes and vacancies, in 12 elemental metals, by 30% on average, where our limit for passing is 35%. The 6 vacancies were off by a factor of 1.6 on average (5 too high), and the 12 solutes in cobalt by a factor of 1.6 on average (11 too low). The worst was a magnetic solute, too low by a factor of 4.9 in r²SCAN, but within a quarter in three other functionals. The main method differed from 6 less certain values, among them Ru's only two, by a factor of 2.3 on average. We found no measurement for Rh, Ir or a compound.", "host": {"formula": "Nb", "structure": "bcc", "space group": "Im-3m (229)", "a, b and c in r²SCAN, Å": [3.304, 3.304, 3.304]}, "defects": [{"defect": "Sn on the Nb site", "the added resistivity in the dilute limit, in µΩ·cm per at.%, as a mean over directions": {"r²SCAN": 5.61, "PBEsol": 5.4, "RPBE": 5.61, "LAK": 6.08}, "the methods' range, as % of their mean": 12, "that resistivity from the small cell, in r²SCAN": {"relaxed": 5.51, "with the host's atoms left on their sites": 4.62}, "the relaxed defect, in r²SCAN": {"nearest atoms' distances from it, Å (and those of their sites in the perfect crystal)": ["8 Nb at 2.94 (2.86)", "6 Nb at 3.29 (3.30)"], "largest move of a host atom, Å": 0.08, "swelling of the crystal at a fixed number of sites, Å³, from the stress": 2.9, "Bader charge, e": -0.93}, "search": {"starts": 1}}], "series": ["The resistivity of Sn in place of an atom in conductors for wiring", "The resistivity of foreign atoms on the Nb site of Nb"], "structures, in r²SCAN": {"crystal": {"primitive vectors, Å": [[-1.6522, 1.6522, 1.6522], [1.6522, -1.6522, 1.6522], [1.6522, 1.6522, -1.6522]], "atoms, Å": ["Nb 0 0 0"], "supercell, in primitive vectors": [[6, 0, 0], [0, 6, 0], [0, 0, 6]]}, "Sn on the Nb site": {"place in the crystal, Å": [0.0, 0.0, 0.0], "nearest atoms, from there": ["Sn 0 0 0", "Nb 1.7 1.7 -1.7", "Nb -1.7 -1.7 1.7", "Nb 1.7 -1.7 1.7", "Nb -1.7 1.7 -1.7", "Nb -1.7 1.7 1.7", "Nb 1.7 1.7 1.7", "Nb 1.7 -1.7 -1.7", "Nb -1.7 -1.7 -1.7", "Nb 3.288 0 0", "Nb -3.288 0 0", "Nb 0 3.288 0", "Nb 0 0 3.288", "Nb 0 -3.288 0", "Nb 0 0 -3.288", "Nb 0 -3.311 3.311", "Nb 0 3.311 -3.311", "Nb -3.311 0 3.311", "Nb 3.311 3.311 0", "Nb 3.311 0 3.311", "Nb -3.311 3.311 0", "Nb 0 3.311 3.311", "Nb 0 -3.311 -3.311", "Nb 3.311 0 -3.311", "Nb 3.311 -3.311 0", "Nb -3.311 0 -3.311", "Nb -3.311 -3.311 0"]}}, "run_times": ["r²SCAN relaxation of the perfect crystal in our DFT code (1 atoms): 4 s on 8 vCPUs (AMD EPYC).", "r²SCAN relaxations from several starts, without symmetry, in our DFT code (64 atoms): 848 s on 16 vCPUs (Intel Xeon 6975P-C).", "r²SCAN search for lower electronic states in our DFT code (64 atoms): 1,001 s on 16 vCPUs (Intel Xeon 6975P-C).", "PBEsol stresses of the perfect crystal, for its volume, in our DFT code (1 atoms): 7 s on 8 vCPUs (AMD EPYC).", "PBEsol search for lower electronic states in our DFT code (64 atoms): 185 s on 16 vCPUs (Intel Xeon 6975P-C).", "RPBE stresses of the perfect crystal, for its volume, in our DFT code (1 atoms): 7 s on 8 vCPUs (AMD EPYC).", "RPBE search for lower electronic states in our DFT code (64 atoms): 612 s on 16 vCPUs (Intel Xeon 6975P-C).", "r²SCAN relaxation in our DFT code (216 atoms): 147 s on 16 vCPUs (AMD EPYC).", "r²SCAN residual resistivity in our DFT code, 3 runs (64 to 216 atoms): 123 to 1,141 s each on 16 vCPUs (AMD EPYC 9755, Intel Xeon).", "PBEsol residual resistivity in our DFT code (216 atoms): 746 s on 16 vCPUs (AMD EPYC 9755).", "RPBE residual resistivity in our DFT code (216 atoms): 765 s on 16 vCPUs (AMD EPYC 9755).", "LAK stresses of the perfect crystal, for its volume, in our DFT code (1 atoms): 10 s on 8 vCPUs (AMD EPYC).", "LAK residual resistivity in our DFT code (216 atoms): 430 s on 16 vCPUs (AMD EPYC 9R45).", "r²SCAN single point on the perfect supercell in our DFT code, 2 runs (64 to 216 atoms): 40 to 60 s each on 16 vCPUs (AMD EPYC, Intel Xeon).", "PBEsol single point on the perfect supercell in our DFT code (216 atoms): 57 s on 16 vCPUs (AMD EPYC).", "RPBE single point on the perfect supercell in our DFT code (216 atoms): 57 s on 16 vCPUs (AMD EPYC).", "r²SCAN stresses of the perfect crystal, for its volume, in our DFT code (1 atoms): 8 s on 8 vCPUs (AMD EPYC)."]}